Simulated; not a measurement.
{"formula": "ScHf3Pt2", "space_group": "Pmc2_1", "property": "relaxed structure and formation energy", "method": {"name": "r²SCAN", "program": "our DFT code", "known_error": "On alloys and other crystals with few anions or none in our tests, it missed measured formation enthalpies by 0.05 eV per atom and volumes by 1.5% on average. Its competing phases and elements may have used any of our builds. Put on one zero, their energies agreed within 0.13 meV per atom in nine of ten, but about one magnetic run in fifty ended in another state."}, "notes": ["A learned potential took the relaxation's first steps, and DFT finished it. No distortion of lower symmetry was looked for, except any that an order of spins or orbitals brings, so the crystal may be unstable against one.", "The values with spin–orbit coupling rest on a further run, with no atom moved. All the others leave it out. In our tests on six compounds, our DFT code and VASP differed by 0.01 eV per atom on average in the coupling's effect on the formation energy.", "The hull is built from a list of measured and predicted phases of these elements, in the same method. Most of those were relaxed by a learned potential and then loosely by DFT, which in a few left the potential's cell as it was.", "In our tests the cohesive energies of 22 transition metals missed by 0.4 eV per atom on average, and a compound carries its elements' errors in proportion.", "The states at the Fermi level are averaged over about 0.1 eV.", "A label such as Hf1 counts that element's sites, in the structure's order.", "The formation energy is relative to hcp Sc (ferromagnetic in r²SCAN, unlike the real metal; the moments lower that metal by about 40 meV per Sc atom), hcp Hf and fcc Pt.", "Our list of phases has no other structure of this formula, so none was compared."], "values": {"formation_energy_eV_per_atom": -0.923, "energy_above_hull_meV_per_atom": 0, "cohesive_energy_eV_per_atom": 6.67, "band_gap_eV": 0.0, "states_at_fermi_level_per_eV_per_atom": 0.48, "unenhanced_sommerfeld_coefficient_mJ_per_K2_per_mol_of_atoms": 1.13, "density_g_per_cm3": 13.28, "volume_Å3_per_atom": 20.23, "magnetic_order": "none", "formation_energy_with_spin_orbit_eV_per_atom": -0.937, "band_gap_with_spin_orbit_eV": 0.0, "states_at_fermi_level_with_spin_orbit_per_eV_per_atom": 0.51, "dimensions_of_bonding": 3, "is_polar": true, "nearest_neighbours_Å": {"Hf–Pt": 2.66, "Sc–Pt": 2.72}, "neighbours": {"Sc": "5 Pt (1 at 2.72, 2 at 2.97 and 2 at 3.32 Å), 8 Hf at 3.16 to 3.71 Å and 2 Sc at 3.46 Å", "Hf1": "4 Pt (1 at 2.66, 1 at 2.72 and 2 at 2.73 Å), 2 Sc at 3.16 and 3.37 Å and 6 Hf (2 at 3.19, 2 at 3.26 and 2 at 3.36 Å)", "Hf2": "4 Pt (1 at 2.66, 1 at 2.72 and 2 at 2.76 Å), 4 Hf (1 at 3.14, 2 at 3.36 and 1 at 3.43 Å) and 4 Sc (2 at 3.17 and 2 at 3.24 Å)", "Hf3": "6 Pt (3 at 2.70 to 2.94 and 3 at 3.33 to 3.72 Å), 8 Hf at 3.14 to 3.48 Å and 2 Sc at 3.71 Å", "Pt1": "8 Hf (6 at 2.66 to 2.94 and 2 at 3.33 Å) and 1 Sc at 2.72 Å", "Pt2": "5 Hf at 2.66 to 2.73 Å and 4 Sc (2 at 2.97 and 2 at 3.32 Å)"}, "lowest_mixture_of_other_formulas": [{"formula": "Hf2Pt", "space_group": "Fd-3m", "share_of_atoms": 0.5, "formation_energy_eV_per_atom": -0.846, "structure_is_by_analogy": true}, {"formula": "ScHfPt", "space_group": "Pnma", "share_of_atoms": 0.5, "formation_energy_eV_per_atom": -1.0, "structure_is_by_analogy": true}], "energy_above_that_mixture_meV_per_atom": 0}, "structure": {"cell": {"a": 4.569, "b": 8.095, "c": 6.563}, "sites": [["Sc", "2a", 0, 0.0678, 0], ["Hf", "2a", 0, 0.3315, 0.355], ["Hf", "2b", 0.5, 0.1656, 0.6702], ["Hf", "2b", 0.5, 0.4285, 0.021], ["Pt", "2a", 0, 0.3421, 0.7594], ["Pt", "2b", 0.5, 0.161, 0.2657]], "relaxed_in": "r²SCAN", "before_relaxation": {"source": "a calculated one from the Alexandria database", "space_group": "Pmc2_1", "cell": {"a": 4.575, "b": 8.132, "c": 6.577}, "sites": [["Sc", "2a", 0, 0.0671, 0], ["Hf", "2a", 0, 0.3306, 0.3548], ["Hf", "2b", 0.5, 0.1666, 0.6705], ["Hf", "2b", 0.5, 0.429, 0.0211], ["Pt", "2a", 0, 0.3432, 0.7601], ["Pt", "2b", 0.5, 0.1601, 0.2652]]}}, "notes_on_the_results": {"notes": ["The relaxed crystal is itself among the listed phases, one from Alexandria.", "No lower state came from starting with parallel or opposed spins."]}, "run_times": {"relaxation_and_ground_state": ["The learned potential PET-MAD, first guess at the structure, which DFT may not use (12 atoms): 10 s on 4 vCPUs (Intel Xeon).", "Our DFT code, r²SCAN single point, 8 runs (12 atoms): from 32 s (160 k-points, light settings) to 1.9 min (360 k-points) on 4 vCPUs (Intel Xeon), summing to 9.2 min.", "Our DFT code, r²SCAN single point, 5 runs (spin-polarised, light settings): from 18 s (12 atoms, 144 k-points) to 36 s (24 atoms, 72 k-points) on 16 vCPUs (AMD EPYC), summing to 2.3 min.", "Our DFT code, r²SCAN relaxation (12 atoms, 144 k-points, 6 steps): 17 s on 16 vCPUs (AMD EPYC).", "Our DFT code, r²SCAN single point with band energies (12 atoms, 200 k-points, bands at 176 k-points): 47 s on 16 vCPUs (Intel Xeon).", "Our DFT code, r²SCAN single point with density of states (12 atoms, 108 k-points, 864-point k-mesh for the density of states): 39 s on 16 vCPUs (Intel Xeon).", "Our DFT code, r²SCAN+SOC single point with density of states (12 atoms, 108 k-points, 864-point k-mesh for the density of states): 70 s on 16 vCPUs (AMD EPYC).", "Together these used 2.0 vCPU-hours."]}}